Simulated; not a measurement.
{"formula": "AgFe(SeO4)2", "space_group": "C2/m", "property": "band gap and magnetic moments under pressure", "method": {"name": "r²SCAN+U (U = 2.5 eV on Fe), from cells of slightly less and more volume with the shape and atoms relaxed, at 0 K", "program": "dft", "known_error": "In our tests of r²SCAN on nine mostly stiff crystals without moments, the gap's dE/d ln V was on average 1.0 eV from the measured one and its dE/dP 7 meV per GPa, though a soft crystal's error per GPa can be many times that, and those tests say nothing of a magnet's slopes."}, "notes": ["The remaining notes are on the crystal's structure and ground state.", "In our tests on oxides, the gap in r²SCAN with a U missed measured ones by 0.5 eV on average, and was about as often too wide as too narrow.", "r²SCAN+U can choose the wrong magnetic order, or give one to a crystal that really has none."], "caution": "Some of these results are doubtful; see the notes after them.", "structure": {"cell": {"a": 8.275, "b": 5.476, "c": 7.268, "beta": 88.72}, "sites": [["Ag", "2a", 0, 0, 0], ["Fe", "2c", 0, 0, 0.5], ["Se", "4i", 0.3614, 0, 0.2785], ["O", "4i", 0.2358, 0, 0.4581], ["O", "4i", 0.28, 0, 0.0791], ["O", "8j", 0.0206, 0.2546, 0.7022]], "relaxed_in": "r²SCAN+U (U = 2.5 eV on Fe)", "starting_structure": "a calculated one, made by putting other elements into a structure from the Materials Project or the Crystallography Open Database and relaxing it with the learned potential PET-OMat"}, "values": {"gap_slope_with_pressure_meV_per_GPa": 8.4, "gap_slope_with_log_volume_eV": -0.27, "least_direct_gap_slope_with_log_volume_eV": -0.23, "log_moment_slope_with_log_volume": 0.0, "hydrostatic_bulk_modulus_GPa": 31.7}, "ground_state": {"method": "r²SCAN+U", "program": "dft", "energy_above_hull_meV_per_atom": 0, "band_gap_eV": 1.33, "magnetic_order": "antiferromagnetic"}, "notes_on_the_results": {"notes": ["With 2% less and more volume (steps of 0.02 in ln V), and the shape and atoms relaxed, in the same magnetic order, the pressure changes by +0.70 and −0.57 GPa, which is a bulk modulus of 31.7 GPa. Each 1% of volume changes a by 0.41%, b by 0.02% and c by 0.55%, and the angles too.", "The r²SCAN+U gap changes by +9 meV when squeezed and by −2 meV when stretched, so dE/d ln V is −0.27 eV and dE/dP is 8.4 meV per GPa. The two sides differ, so that slope is rough.", "The least direct gap changes by +8 meV when squeezed and by −2 meV when stretched, so its dE/d ln V is −0.23 eV and its dE/dP is 7.2 meV per GPa. The two sides differ, so that slope is rough.", "The integral of the spin density's size, which is 0.41 μB per atom, changes by 0.00% when squeezed and by 0.00% when stretched, so d ln m/d ln V is 0.00.", "A slope of under 1 eV in the volume is within the method's error, so even its sign is unsure."]}, "run_times": {"this_property": ["r²SCAN+U relaxation in a fixed cell, 11 runs (24 atoms, 120 k-points, spin-polarised): from 35 s (2 steps) to 2.6 min (6 steps) on 16 vCPUs (AMD EPYC), summing to 13 min.", "r²SCAN+U single point with band energies, 3 runs (24 atoms, 120 k-points, bands at 69 k-points, spin-polarised): 36 to 52 s each on 16 vCPUs (AMD EPYC), summing to 2.3 min.", "Together these used 4.0 vCPU-hours."]}}